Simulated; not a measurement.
{"series": "Core levels after adsorption of the dimethylaminosilanes on bare AlN(10-10)", "what_changes": "the number of amino groups", "about": "These values are gathered from the members' own records, and the series may have further members that aren't given here. A pair of members is compared in the methods that have both. The methods disagree on it if two put it in opposite orders, each by more than any stated margin, and it's otherwise too close to tell if one is within that margin. Signs are counted likewise. A percentage is null where the mean size is within the margin. Agreement between methods doesn't show that they're right.", "quantities": [{"quantity": "Si 2p3/2 binding energy from the clean face's vacuum level, in eV", "methods_and_checks": ["Plane-wave PAW DFT in VASP 6.6.1, as the difference of total energies with and without a core hole, corrected on a surface for the hole's periodic images. Each functional takes the same structure, which r²SCAN+rVV10 in our DFT code relaxed, mostly from a learned potential's proposal. Each element's binding energies are tied to one measured line, so the functionals' agreement on their size shows little, and it's their changes between members that test them. The runs have a frozen core, and on our test molecules r²SCAN's 2p shifts of Al, Si, P and S were on average 6 to 7% larger than all-electron PySCF's, by up to 0.6 eV, and some metals' were off by as large a share or more. A small shift whose initial- and final-state parts nearly cancel can be off by a larger one. A member with unlike atoms of an element gives the sort that its note names. Unless the quantity names an element, that atom can be of another element from one member to the next, as the one that binds comes first. Outside metals each face has its own zero, its vacuum level, so a change of binding energy between faces includes that of their potentials, and spectra wouldn't show it as it stands. Members can differ in their site and coverage, and their own records have the known errors."], "members": [{"member": "SiH3(NMe2)", "note": "2p3/2 of Si in SiH3(NMe2), bonded to 3 H and N, and to N of the surface; its sort is unchecked against measurements", "r²SCAN": 106.14, "HSE06": 106.21, "PBEsol": 106.06}, {"member": "SiH(NMe2)3", "note": "2p3/2 of Si in SiH(NMe2)3, bonded to H and 3 N; its sort is unchecked against measurements", "r²SCAN": 107.6, "HSE06": 107.66, "PBEsol": 107.43}], "agreement": {"margin": 0.1, "all methods": {"on_each_member's_sign": {"agree": 2, "disagree": 0}, "on_each_pair's_order": {"agree": 1, "disagree": 0}}, "HSE06 against r²SCAN": {"on_each_member's_sign": {"agree": 2, "disagree": 0}, "on_each_pair's_order": {"agree": 1, "disagree": 0}, "mean_difference": 0.065, "mean_absolute_difference_as_percent_of_the_mean_size": 0.1, "mean_absolute_difference_in_changes_between_members_as_percent_of_their_mean_size": 0.7}, "PBEsol against r²SCAN": {"on_each_member's_sign": {"agree": 2, "disagree": 0}, "on_each_pair's_order": {"agree": 1, "disagree": 0}, "mean_difference": -0.125, "mean_absolute_difference_as_percent_of_the_mean_size": 0.1, "mean_absolute_difference_in_changes_between_members_as_percent_of_their_mean_size": 6.2}}}, {"quantity": "shift of the named atom's line from the free molecule's, in eV", "methods_and_checks": ["Plane-wave PAW DFT in VASP 6.6.1, as the difference of total energies with and without a core hole, corrected on a surface for the hole's periodic images. Each functional takes the same structure, which r²SCAN+rVV10 in our DFT code relaxed, mostly from a learned potential's proposal. Each element's binding energies are tied to one measured line, so the functionals' agreement on their size shows little, and it's their changes between members that test them. The runs have a frozen core, and on our test molecules r²SCAN's 2p shifts of Al, Si, P and S were on average 6 to 7% larger than all-electron PySCF's, by up to 0.6 eV, and some metals' were off by as large a share or more. A small shift whose initial- and final-state parts nearly cancel can be off by a larger one. A member with unlike atoms of an element gives the sort that its note names. Unless the quantity names an element, that atom can be of another element from one member to the next, as the one that binds comes first. Outside metals each face has its own zero, its vacuum level, so a change of binding energy between faces includes that of their potentials, and spectra wouldn't show it as it stands. Members can differ in their site and coverage, and their own records have the known errors."], "members": [{"member": "SiH3(NMe2)", "note": "2p3/2 of Si in SiH3(NMe2), bonded to 3 H and N, and to N of the surface; counted from free SiH3(NMe2)'s Si bonded to 3 H and N; its sort is unchecked against measurements", "r²SCAN": -0.57, "HSE06": -0.52, "PBEsol": -0.62}, {"member": "SiH(NMe2)3", "note": "2p3/2 of Si in SiH(NMe2)3, bonded to H and 3 N; counted from free SiH(NMe2)3's Si bonded to H and 3 N; its sort is unchecked against measurements", "r²SCAN": 1.44, "HSE06": 1.45, "PBEsol": 1.35}], "agreement": {"margin": 0.1, "all methods": {"on_each_member's_sign": {"agree": 2, "disagree": 0}, "on_each_pair's_order": {"agree": 1, "disagree": 0}}, "HSE06 against r²SCAN": {"on_each_member's_sign": {"agree": 2, "disagree": 0}, "on_each_pair's_order": {"agree": 1, "disagree": 0}, "mean_difference": 0.03, "mean_absolute_difference_as_percent_of_the_mean_size": 3.0, "mean_absolute_difference_in_changes_between_members_as_percent_of_their_mean_size": 2.0}, "PBEsol against r²SCAN": {"on_each_member's_sign": {"agree": 2, "disagree": 0}, "on_each_pair's_order": {"agree": 1, "disagree": 0}, "mean_difference": -0.07, "mean_absolute_difference_as_percent_of_the_mean_size": 7.0, "mean_absolute_difference_in_changes_between_members_as_percent_of_their_mean_size": 2.0}}}, {"quantity": "N 1s binding energy from the clean face's vacuum level, in eV", "methods_and_checks": ["Plane-wave PAW DFT in VASP 6.6.1, as the difference of total energies with and without a core hole, corrected on a surface for the hole's periodic images. Each functional takes the same structure, which r²SCAN+rVV10 in our DFT code relaxed, mostly from a learned potential's proposal. Each element's binding energies are tied to one measured line, so the functionals' agreement on their size shows little, and it's their changes between members that test them. The runs have a frozen core, and on our test molecules r²SCAN's 2p shifts of Al, Si, P and S were on average 6 to 7% larger than all-electron PySCF's, by up to 0.6 eV, and some metals' were off by as large a share or more. A small shift whose initial- and final-state parts nearly cancel can be off by a larger one. A member with unlike atoms of an element gives the sort that its note names. Unless the quantity names an element, that atom can be of another element from one member to the next, as the one that binds comes first. Outside metals each face has its own zero, its vacuum level, so a change of binding energy between faces includes that of their potentials, and spectra wouldn't show it as it stands. Members can differ in their site and coverage, and their own records have the known errors."], "members": [{"member": "SiH3(NMe2)", "note": "1s of N in SiH3(NMe2), bonded to 2 C and Si, and to Al of the surface; its sort is unchecked against measurements", "r²SCAN": 403.92, "HSE06": 403.96, "PBEsol": 404.08}, {"member": "SiH(NMe2)3", "note": "1s of N in SiH(NMe2)3, bonded to 2 C and Si, and to Al of the surface; its sort is unchecked against measurements", "r²SCAN": 405.46, "HSE06": 405.52, "PBEsol": 405.5}], "agreement": {"margin": 0.1, "all methods": {"on_each_member's_sign": {"agree": 2, "disagree": 0}, "on_each_pair's_order": {"agree": 1, "disagree": 0}}, "HSE06 against r²SCAN": {"on_each_member's_sign": {"agree": 2, "disagree": 0}, "on_each_pair's_order": {"agree": 1, "disagree": 0}, "mean_difference": 0.05, "mean_absolute_difference_as_percent_of_the_mean_size": 0.0, "mean_absolute_difference_in_changes_between_members_as_percent_of_their_mean_size": 1.3}, "PBEsol against r²SCAN": {"on_each_member's_sign": {"agree": 2, "disagree": 0}, "on_each_pair's_order": {"agree": 1, "disagree": 0}, "mean_difference": 0.1, "mean_absolute_difference_as_percent_of_the_mean_size": 0.0, "mean_absolute_difference_in_changes_between_members_as_percent_of_their_mean_size": 7.8}}}, {"quantity": "C 1s binding energy from the clean face's vacuum level, in eV", "methods_and_checks": ["Plane-wave PAW DFT in VASP 6.6.1, as the difference of total energies with and without a core hole, corrected on a surface for the hole's periodic images. Each functional takes the same structure, which r²SCAN+rVV10 in our DFT code relaxed, mostly from a learned potential's proposal. Each element's binding energies are tied to one measured line, so the functionals' agreement on their size shows little, and it's their changes between members that test them. The runs have a frozen core, and on our test molecules r²SCAN's 2p shifts of Al, Si, P and S were on average 6 to 7% larger than all-electron PySCF's, by up to 0.6 eV, and some metals' were off by as large a share or more. A small shift whose initial- and final-state parts nearly cancel can be off by a larger one. A member with unlike atoms of an element gives the sort that its note names. Unless the quantity names an element, that atom can be of another element from one member to the next, as the one that binds comes first. Outside metals each face has its own zero, its vacuum level, so a change of binding energy between faces includes that of their potentials, and spectra wouldn't show it as it stands. Members can differ in their site and coverage, and their own records have the known errors."], "members": [{"member": "SiH3(NMe2)", "note": "1s of C in SiH3(NMe2), bonded to 3 H and N; its sort is unchecked against measurements", "r²SCAN": 290.33, "HSE06": 290.33, "PBEsol": 290.31}, {"member": "SiH(NMe2)3", "note": "1s of C in SiH(NMe2)3, bonded to 3 H and N; the mean of 4 at 291.41 and 2 at 292.46 in r²SCAN; its sort is unchecked against measurements", "r²SCAN": 291.76, "HSE06": 291.8, "PBEsol": 291.64}], "agreement": {"margin": 0.1, "all methods": {"on_each_member's_sign": {"agree": 2, "disagree": 0}, "on_each_pair's_order": {"agree": 1, "disagree": 0}}, "HSE06 against r²SCAN": {"on_each_member's_sign": {"agree": 2, "disagree": 0}, "on_each_pair's_order": {"agree": 1, "disagree": 0}, "mean_difference": 0.02, "mean_absolute_difference_as_percent_of_the_mean_size": 0.0, "mean_absolute_difference_in_changes_between_members_as_percent_of_their_mean_size": 2.8}, "PBEsol against r²SCAN": {"on_each_member's_sign": {"agree": 2, "disagree": 0}, "on_each_pair's_order": {"agree": 1, "disagree": 0}, "mean_difference": -0.07, "mean_absolute_difference_as_percent_of_the_mean_size": 0.0, "mean_absolute_difference_in_changes_between_members_as_percent_of_their_mean_size": 7.0}}}, {"quantity": "shift from the substrate's own line, of a surface atom that the species has changed, in eV", "methods_and_checks": ["Plane-wave PAW DFT in VASP 6.6.1, as the difference of total energies with and without a core hole, corrected on a surface for the hole's periodic images. Each functional takes the same structure, which r²SCAN+rVV10 in our DFT code relaxed, mostly from a learned potential's proposal. Each element's binding energies are tied to one measured line, so the functionals' agreement on their size shows little, and it's their changes between members that test them. The runs have a frozen core, and on our test molecules r²SCAN's 2p shifts of Al, Si, P and S were on average 6 to 7% larger than all-electron PySCF's, by up to 0.6 eV, and some metals' were off by as large a share or more. A small shift whose initial- and final-state parts nearly cancel can be off by a larger one. A member with unlike atoms of an element gives the sort that its note names. Unless the quantity names an element, that atom can be of another element from one member to the next, as the one that binds comes first. Outside metals each face has its own zero, its vacuum level, so a change of binding energy between faces includes that of their potentials, and spectra wouldn't show it as it stands. Members can differ in their site and coverage, and their own records have the known errors."], "members": [{"member": "SiH3(NMe2)", "note": "2p3/2 of surface Al bonded to 3 N, and to N of the species; its sort is unchecked against measurements", "r²SCAN": 0.39, "HSE06": 0.43, "PBEsol": 0.37}, {"member": "SiH(NMe2)3", "note": "2p3/2 of surface Al bonded to 3 N, and to N of the species; its sort is unchecked against measurements", "r²SCAN": 0.43, "HSE06": 0.48, "PBEsol": 0.38}], "agreement": {"margin": 0.1, "all methods": {"on_each_member's_sign": {"agree": 2, "disagree": 0}, "on_each_pair's_order": {"agree": 0, "disagree": 0, "too_close_to_tell": 1}}, "HSE06 against r²SCAN": {"on_each_member's_sign": {"agree": 2, "disagree": 0}, "on_each_pair's_order": {"agree": 0, "disagree": 0, "too_close_to_tell": 1}, "mean_difference": 0.045, "mean_absolute_difference_as_percent_of_the_mean_size": 11.0, "mean_absolute_difference_in_changes_between_members_as_percent_of_their_mean_size": null}, "PBEsol against r²SCAN": {"on_each_member's_sign": {"agree": 2, "disagree": 0}, "on_each_pair's_order": {"agree": 0, "disagree": 0, "too_close_to_tell": 1}, "mean_difference": -0.035, "mean_absolute_difference_as_percent_of_the_mean_size": 8.5, "mean_absolute_difference_in_changes_between_members_as_percent_of_their_mean_size": null}}}]}